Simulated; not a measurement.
{"formula": "CaSc2O4", "space_group": "Fd-3m", "property": "point defect", "of": {"defect": "Li on Ca's site"}, "method": {"name": "DD-RSH-CAM supercell at one k-point, with the atoms held where r²SCAN left them after a search in PBEsol, and corrected for its size", "program": "VASP 6.6.1, with our DFT code for the band gap and the permittivities, and pydefect 0.10.1 for the correction", "known_error": "Four deep acceptors' levels were 0.4 to 1.2 eV deeper than measured."}, "notes": ["Charges from +1 to −1 were calculated, in a supercell of 84 atoms whose images lie 11.1 Å apart. There, at one mean-value k-point, away from Γ, VASP relaxed ten defect structures with PBEsol, and then, with r²SCAN, the best at each charge that the defect held. A relaxation stops, often at its first step in the second functional, once it is predicted to gain under 4 meV more in the first or 8 meV in the second, and that gain is counted. One that runs out of steps may have up to 50 meV left. The size correction (after Kumagai and Oba) uses a static permittivity of 16.3.", "This Li has no valence electron left to give once the defect's charge is −1, so at +1 the further holes are on the host's atoms. Only the nearest neighbours are listed, so longer bonds may be left out.", "The remaining notes are on the crystal's structure and ground state.", "The gap in r²SCAN is typically 20 to 30% too narrow, by our tests."], "caution": "Some of these results are doubtful; see the notes after them.", "structure": {"origin_choice": 2, "cell": {"a": 9.068}, "sites": [["Ca", "8a", 0.125, 0.125, 0.125], ["Sc", "16d", 0.5, 0.5, 0.5], ["O", "32e", 0.2662, 0.2662, 0.2662]], "relaxed_in": "r²SCAN", "starting_structure": "a calculated one from the Open Quantum Materials Database"}, "values": {"host_band_gap_eV": 7.39, "stable_charges": [1, 0, -1], "transition_levels": [{"charges": "+1/0", "above_valence_band_eV": 1.35, "below_conduction_band_eV": 6.04}, {"charges": "0/-1", "above_valence_band_eV": 2.11, "below_conduction_band_eV": 5.28}]}, "ground_state": {"method": "r²SCAN", "program": "our DFT code", "energy_above_hull_meV_per_atom": 25, "magnetic_order": "none"}, "notes_on_the_results": {"notes": ["VASP then ran DD-RSH-CAM on three of the defect's structures and on the perfect cell, with the atoms held. Those are the states that were stable in r²SCAN or might become so, and the hybrid hasn't tested any other charge. The valence-band top is the perfect cell's highest level, moved by r²SCAN's step from its k-point to the true top, and the gap of 7.4 eV is DD-RSH-CAM's by our DFT code. DD-RSH-CAM's share of exact exchange falls from 100% at short range to 26% at long range, which is the inverse of the crystal's electronic permittivity, and is half way between at 0.3 Å.", "As the Fermi level rises through the gap, the defect's charge goes from +1 to 0, then −1. (+1/0) lies 1.35 eV above the valence-band top and 6.04 eV below the conduction-band bottom. (0/−1) lies 2.11 eV above the valence-band top and 5.28 eV below the conduction-band bottom.", "Counting from the valence-band top, the study from r²SCAN's energies, in HSE06's gap of 5.6 eV, has (+1/0) unsettled at 0.01 eV; (0/−1) at 1.05 eV. That puts (0/−1) 4.52 eV below HSE06's conduction-band bottom. That study's energy at a charge of 0 isn't plain r²SCAN's, whose self-interaction tends to spread a carrier. The trapped hole's energy is taken from its orbital, as calculated in the same structure without that carrier.", "At a charge of −1, it has 4 O at 2.15 to 2.18 Å, where Ca had 4 O at 2.22 Å. At a charge of 0, with one unpaired electron and 83% of the atoms' spin on one O, it has 3 O at 2.03 Å, where Ca had 4 O at 2.22 Å (of which 1 O is now 2.67 Å away), and lies 0.4 Å off the site. At a charge of +1, it has 3 O at 2.01 to 2.05 Å, where Ca had 4 O at 2.22 Å (of which 1 O is now 3.36 Å away), and lies 0.5 Å off the site, and one O atom has moved 1.0 Å away from the defect's site, and two O have formed a bond of 1.53 Å.", "At a charge of +1, DD-RSH-CAM leaves a force of 1.1 eV/Å, net of any in the perfect cell, on an atom, so that state might gain up to some tenths of an eV by relaxing. With self-interaction taken out, the study in r²SCAN traps a hole 1.05 eV from the valence-band top, at a charge of 0. Methods can differ by half an eV or more on such a carrier, even on one structure.", "In the study in r²SCAN, the last hole at a charge of +1 is bound hardly more deeply, if at all, than one that traps itself in the perfect crystal, which gains 0.47 eV with its self-interaction avoided. So it may belong or pass to the host, and that charge may not be stable. In our tests on nine oxides of Zn, Cd or main-group metals, DD-RSH-CAM's gap was always wider than the measured one, by 0.7 eV on average. So this gap may be too wide, and levels may lie nearer one edge or both than is given.", "The remaining notes are on the crystal's structure and ground state.", "The crystal lies 25 meV per atom above another structure of this formula, a measured one (COD 1528585) in space group Pnma."]}, "run_times": {"this_property": ["Our DFT code, r²SCAN DFPT permittivity and Born charges with their ground state (14 atoms, 4×4×4 k-mesh, further k-points of its own for the field's response): 19 s on 4 vCPUs (AMD EPYC).", "Our DFT code, RPA@r²SCAN dielectric matrix at one q-point with its ground state (14 atoms, 4 k-points, 778 empty bands, 150 eV screening cutoff): 15 s on 16 vCPUs (Intel Xeon).", "Our DFT code, DD-RSH-CAM single point (14 atoms, 3×3×3 k-mesh): 20 s on 16 vCPUs (Intel Xeon).", "Our DFT code, DD-RSH-CAM's screened stand-in single point with band energies (14 atoms, 3×3×3 k-mesh, bands at 1 k-point): 22 s on 16 vCPUs (Intel Xeon).", "Our DFT code, r²SCAN single point (14 atoms, 4×4×4 k-mesh): 6 s on 4 vCPUs (Intel Xeon).", "Our DFT code, HSE06 single point with band energies (14 atoms, 3×3×3 k-mesh, bands at 1 k-point): 11 s on 16 vCPUs (Intel Xeon).", "Our DFT code, r²SCAN single point with band energies (14 atoms, 5×5×5 k-mesh, bands at 4 k-points): 6 s on 4 vCPUs (Intel Xeon).", "Our DFT code, r²SCAN DFPT Γ-point phonons, permittivity and Born charges with their ground state (14 atoms, 4×4×4 k-mesh, further k-points of its own for the field's response): 21 s on 16 vCPUs (AMD EPYC).", "pydefect, finite-size charge corrections, 14 runs: 2 to 3 s each on 4 vCPUs, summing to 31 s.", "Its runs, timed or not, include those on the perfect crystal, and the semilocal search for the defect's structures."]}}